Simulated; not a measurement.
{"formula": "AuTiF6", "space_group": "C2/m", "property": "refractive index and optical absorption", "method": {"name": "r²SCAN+U+rVV10 by independent particles, moved to HSE06's gap, without excitons, local fields, phonons or spin–orbit coupling", "program": "dft", "known_error": "We have no test on magnets, and in our tests on 54 other crystals with direct gaps over 1.2 eV, it missed the refractive index measured below the gap by 3% on average."}, "notes": ["Spin–orbit coupling, which is left out, narrows the band gap by an estimated 0.13 eV, and may move the onsets by as much.", "The onsets share the error of HSE06's gap. We have no test on such magnets, and in our tests on 44 magnetic insulators of 3d metals HSE06 missed the measured gap by 0.7 eV on average.", "The remaining notes are on the crystal's structure and ground state.", "With spin–orbit coupling a gap in r²SCAN+U+rVV10 is usually too narrow, so it needn't be nearer the real one than the gap without.", "r²SCAN+U+rVV10 can choose the wrong magnetic order, or give one to a crystal that really has none."], "caution": "Some of these results are doubtful; see the notes after them.", "values": {"refractive_index_at_long_wavelengths": 1.75, "electronic_permittivity": 3.07, "refractive_index_at_589_nm": 1.81, "refractive_index_at_589_nm_by_polarisation": {"at 41° from a": 1.7, "at 19° from c": 1.86, "along b": 1.87}, "birefringence_at_long_wavelengths": 0.122, "birefringence_at_589_nm": 0.174, "abbe_number": 11, "onset_of_direct_absorption_at_1_per_μm_eV": 3.12, "onset_above_band_gap_eV": 0.05, "onset_of_direct_absorption_at_10_per_μm_eV": 3.12, "direct_absorption_at_589_nm_per_μm": 0, "efficiency_of_an_ideal_solar_cell_0.5_μm_thick_by_direct_absorption_percent": 1.2}, "structure": {"cell": {"a": 8.039, "b": 5.709, "c": 5.096, "beta": 112.02}, "sites": [["Au", "2a", 0, 0, 0], ["Ti", "2d", 0, 0.5, 0.5], ["F", "4i", 0.279, 0, 0.5198], ["F", "8j", 0.0809, 0.2662, 0.7878]], "relaxed_in": "r²SCAN+U+rVV10 (U = 1.4 eV on Ti)", "starting_structure": "a calculated one from the Alexandria database"}, "ground_state": {"method": "r²SCAN+U+rVV10", "program": "dft", "energy_above_hull_meV_per_atom": 54, "magnetic_order": "antiferromagnetic"}, "notes_on_the_results": {"notes": ["Every transition is moved up by 1.57 eV, which makes the least direct gap 3.12 eV, as in HSE06. The band gap in HSE06 is 3.07 eV, and without phonons nothing is absorbed between the two.", "The transition across r²SCAN+U+rVV10's least direct gap is weak: its Kane energy 2|p|²/m is 0.08 eV, as a mean over polarisations. No transition at that point up to 3.0 eV higher has a mean Kane energy of 1 eV. But absorption is strong just above that gap, so the transition across the least direct gap doesn't describe the edge.", "Some polarisation reaches 1 per μm at 3.12 eV, but from 3.28 to 3.71 eV none does, and only at 4.00 eV do they all. The first polarisation lies along c and the last nearly perpendicular to the bc plane, 83° apart. In between, the strongest absorption falls back to 0.00 per μm, at 3.40 eV.", "Up to 10 eV, the mean ε₂, smoothed by 0.1 eV, has peaks of 2.0 at 6.2 eV and 4.6 at 7.8 eV.", "Sunlight (AM1.5G) offers 1.5 mA/cm² above the band gap of 3.07 eV, of which a film 500 nm thick on a mirror, with no reflection at its front, absorbs 0.5 by direct transitions. With only the radiative loss of a perfect absorber with that gap, a film's efficiency would be 1.2%. That is as uncertain as the absorption near the edge.", "The shift exceeds the gap that it corrects, so the strength of the absorption near the edge is uncertain. Where that absorption is strong, the index is uncertain too, even at long wavelengths. In a magnet one shift for all transitions is crude, and those within an ion's own shell, which colour many such crystals, are missing. Local fields would lower the index and the absorption most for light polarised perpendicular to its layers. In our tests on four layered semiconductors, that index less the one within the layers was 0.2 to 0.6 too high, so a large birefringence may be half the real one, and a small one many times too small or of the wrong sign. If p, d or f levels of Au form a band edge, spin–orbit coupling mixes them, which can brighten a weak or forbidden transition, though not one that parity forbids, and can shrink the spread between polarisations.", "A weaker band lies below the main absorption, and the onset at 1 per μm may be either's.", "The remaining notes are on the crystal's structure and ground state.", "The crystal has moments on Au, which has no U, and in our tests on such compounds the gap in r²SCAN+U+rVV10 was typically a third of HSE06's."]}, "run_times": {"this_property": ["HSE06 single point with band energies (16 atoms, 36 k-points, bands at 8 k-points, spin-polarised): 38 s on 16 vCPUs (AMD EPYC).", "r²SCAN+U+rVV10 single point with independent-particle optics (16 atoms, 192 k-points, 131 bands, k·p interpolation between the k-points, spin-polarised): 48 s on 16 vCPUs (AMD EPYC).", "r²SCAN+U+rVV10 single point with independent-particle optics (16 atoms, 192 k-points, 1 k-point for the optics, 33 empty bands, spin-polarised): 46 s on 16 vCPUs (AMD EPYC).", "Together these used 35 vCPU-minutes."]}}